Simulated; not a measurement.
{"formula": "HfS2", "space_group": "P-3m1", "property": "point defect", "of": {"defect": "Ti on Hf's site"}, "method": {"name": "HSE06 supercell at one k-point, with the atoms relaxed from where r²SCAN+rVV10 left them after a search in PBEsol, and corrected for its size, with r²SCAN+rVV10's changes of energy in a larger supercell of 108 atoms", "program": "VASP 6.6.1, with our DFT code for the band gap and the permittivities, and pydefect 0.10.1 for the correction", "known_error": "Twelve levels of V to Ni in five semiconductors, none an oxide or halide, lay 0.2 eV too near the valence band on average and up to 0.75; those tests had no larger supercell and no relaxation in the hybrid. This method failed a later check on 3d metals on a host atom's site, though it would have passed without the cases in Ge. It missed 10 of 29 measured levels, and we allowed at most a fifth. With each missed one put at a band edge, it was off by 22% of the gap on average, and a guess of mid-gap by 22%. That leaves out 16 more, which it hadn't settled or hadn't been run for. Of the 14 in hosts other than Ge it missed 1, and was off by 9%, against that guess's 22%."}, "notes": ["Charges from +2 to −2 were calculated, in a supercell of 54 atoms whose images lie 10.9 Å apart. There, at one mean-value k-point, away from Γ, VASP relaxed 18 defect structures with PBEsol, and then, with r²SCAN+rVV10, the best at each charge that the defect held. A relaxation stops, often at its first step in the second functional, once it is predicted to gain under 4 meV more in the first or 8 meV in the second, and that gain is counted. One that runs out of steps may have up to 50 meV left. The size correction (after Kumagai and Oba) uses a static permittivity of 5 to 36 by axis.", "An electron that might trap itself beside it wasn't sought.", "The remaining notes are on the crystal's structure and ground state.", "The gap in r²SCAN+rVV10 is typically 20 to 30% too narrow, by our tests."], "caution": "Some of these results are doubtful; see the notes after them.", "structure": {"cell": {"a": 3.63, "c": 5.88}, "sites": [["Hf", "1a", 0, 0, 0], ["S", "2d", "1/3", "2/3", 0.2445]], "relaxed_in": "r²SCAN+rVV10", "starting_structure": "a calculated one from the Materials Project"}, "values": {"stable_charges": null, "transition_levels": null}, "ground_state": {"method": "r²SCAN+rVV10", "program": "our DFT code", "energy_above_hull_meV_per_atom": 0, "magnetic_order": "none"}, "notes_on_the_results": {"notes": ["VASP then relaxed the perfect cell and five of the defect's structures in HSE06, on the same lattice but without dispersion forces. The perfect cell's atoms moved by up to 0.01 Å, which gained 0.01 eV, and the defect's structures were given the same moves beforehand. The valence-band top is the perfect cell's highest level, moved by r²SCAN's step from its k-point to the true top. The gap of 1.88 eV is HSE06's by our DFT code on r²SCAN's structure, plus the 0.02 eV by which relaxing widened it at the cell's k-point. These values leave out spin–orbit coupling, which hardly changes the ground state's gap.", "With r²SCAN+rVV10, VASP also relaxed the states that are stable or nearly so in a larger supercell, of 108 atoms whose images lie 13.9 Å apart, and corrected them likewise. That changed their energies by 0.00 eV at 0 and −0.06 eV at −1. HSE06 wasn't run in that cell, and its energies at those charges are given the same changes.", "Its levels in HSE06 aren't settled, since not every run finished soundly.", "Counting from the valence-band top, the study from r²SCAN+rVV10's energies, in HSE06's gap of 1.86 eV on r²SCAN's structure, has (0/−1) at 1.53 eV.", "These further numbers aren't settled. By HSE06's own states, at +2, +1, 0 and −1, (0/−1) lies 0.51 eV below the conduction-band bottom.", "This defect has settled charges or levels only in r²SCAN+rVV10, so no other functional confirms them.", "The remaining notes are on the crystal's structure and ground state.", "Only estimates put some other structures of this formula higher, so one may still be lower. They rest on stored DFT results in our DFT code's r²SCAN, shifted by a fit to the scale of our DFT code's r²SCAN+rVV10. Only the shift depends on structures that a learned potential relaxed."]}, "run_times": {"this_property": ["Our DFT code, r²SCAN single point, 2 runs (3 atoms): 3 s (196 k-points) and 5 s (700 k-points) on 4 vCPUs (AMD EPYC).", "Our DFT code, r²SCAN single point with band energies, 3 runs (3 atoms): from 4 s (320 k-points, bands at 4 k-points) to 6 s (196 k-points, bands at 119 k-points) on 4 vCPUs (AMD EPYC), summing to 15 s.", "Our DFT code, HSE06 single point with band energies (3 atoms, 288 k-points, bands at 4 k-points): 27 s on 16 vCPUs (AMD EPYC).", "Our DFT code, r²SCAN DFPT Γ-point phonons, permittivity and Born charges with their ground state (3 atoms, 288 k-points, further k-points of its own for the field's response): 22 s on 4 vCPUs (AMD EPYC).", "pydefect, finite-size charge corrections, 25 runs: 2 to 4 s each on 4 vCPUs (AMD EPYC), summing to 55 s.", "Its runs, timed or not, include those on the perfect crystal, and the semilocal search for the defect's structures."]}}